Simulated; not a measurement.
{"formula": "Ti4Nb2In3N3", "space_group": "C2/c", "property": "electric field gradients and quadrupole couplings", "method": {"name": "r²SCAN", "program": "dft", "known_error": "In our tests on 74 crystals, 83 quadrupole couplings of various elements lay typically 10% from the measured ones, and within 25% four times in five, though small ones can be far off."}, "notes": ["The gradients are for atoms at rest. Vzz is the tensor's principal value of largest size. A coupling is the size of eQVzz/h, for the isotope's tabulated quadrupole moment Q (Stone, IAEA, INDC(NDS)-0833, 2021). A site's number counts its element's sites in the structure's order.", "Spin–orbit coupling is left out, which can move the gradients at and beside In. In our tests it moved some heavy elements' by next to nothing, and Bi's in Bi₂Se₃ by over half."], "values": {"sites": {"Ti1": {"Vzz_1e21_V_per_m2": 1.33, "asymmetry": 0.33, "isotope": "49Ti", "quadrupole_coupling_size_MHz": 7.95, "highest_NQR_line_MHz": 1.68}, "Ti2": {"Vzz_1e21_V_per_m2": 1.37, "asymmetry": 0.43, "isotope": "49Ti", "quadrupole_coupling_size_MHz": 8.18, "highest_NQR_line_MHz": 1.72}, "Nb": {"Vzz_1e21_V_per_m2": 2.67, "asymmetry": 0.36, "isotope": "93Nb", "quadrupole_coupling_size_MHz": 20.6, "highest_NQR_line_MHz": 3.4}, "In1": {"Vzz_1e21_V_per_m2": -21.6, "asymmetry": 0.02, "Vzz_axis": "at 37° to its shortest bond (to Nb)", "isotope": "115In", "quadrupole_coupling_size_MHz": 403, "highest_NQR_line_MHz": 67.2}, "In2": {"Vzz_1e21_V_per_m2": -21.7, "asymmetry": 0.01, "Vzz_axis": "at 37° to its shortest bond (to Nb)", "isotope": "115In", "quadrupole_coupling_size_MHz": 404, "highest_NQR_line_MHz": 67.4}, "N1": {"Vzz_1e21_V_per_m2": 0.25, "asymmetry": 0.48, "isotope": "14N", "quadrupole_coupling_size_MHz": 0.124, "highest_NQR_line_MHz": 0.108}, "N2": {"Vzz_1e21_V_per_m2": 0.19, "asymmetry": 0.52, "isotope": "14N", "quadrupole_coupling_size_MHz": 0.094, "highest_NQR_line_MHz": 0.082}}}, "structure": {"cell": {"a": 9.262, "b": 5.361, "c": 14.523, "beta": 102.22}, "sites": [["Ti", "8f", 0.1097, 0.0862, 0.0801], ["Ti", "8f", 0.2248, 0.0813, 0.4199], ["Nb", "8f", 0.054, 0.4187, 0.9181], ["In", "4e", 0, 0.9183, 0.25], ["In", "8f", 0.1683, 0.4146, 0.2513], ["N", "4c", 0.25, 0.25, 0], ["N", "8f", 0.088, 0.2367, 0.5]], "relaxed_in": "r²SCAN", "starting_structure": "a calculated one from the Open Quantum Materials Database"}, "ground_state": {"method": "r²SCAN", "program": "dft", "energy_above_hull_meV_per_atom": 58, "magnetic_order": "none"}, "notes_on_the_results": {"notes": ["By Löwdin's projections, In1's p orbital along the axis of Vzz holds 1.05 electrons, and the two across it 0.66 each on average; In2's p orbital along the axis of Vzz holds 1.05 electrons, and the two across it 0.66 each on average. These counts move charge from anions to cations, so they compare only between sites with like neighbours, and to about 0.03 electron. In our tests such counts followed large changes of a gradient, but not always those of about 10%.", "At Ti1, Ti2, Nb, N1 and N2, a coarser mesh of k-points may change the gradient by up to a quarter, or by 0.04 × 10²¹ V/m² where it is small."]}, "run_times": {"this_property": ["r²SCAN single point with electric field gradients, 2 runs (24 atoms): 26 s (243 k-points) and 81 s (576 k-points) on 16 vCPUs (Intel Xeon).", "r²SCAN single point (24 atoms, 243 k-points): 40 s on 16 vCPUs (Intel Xeon).", "Together these used 39 vCPU-minutes."]}}